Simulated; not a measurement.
{"formula": "C11H10O3", "space_group": "P2_1", "property": "refractive index and optical absorption", "method": {"name": "r²SCAN+rVV10 by independent particles, moved to HSE06's gap, without excitons, local fields, phonons or spin–orbit coupling", "program": "dft", "known_error": "In our tests on three crystals of molecules or rare-gas atoms the refractive index was 6 to 9% too high, partly because their relaxed cells are denser than the measured ones."}, "notes": ["Local fields, which are strong in a molecule or a molecular ion, would lower the index most along its bonds, and can halve the birefringence, though they hardly changed a carbonate's.", "The onsets rest on HSE06's gap, which is too narrow in such crystals, and leave out excitons, which lower a real edge and so take back much of that error, or reverse it. In our two tests, that gap lay 0.3 and 0.4 eV above the measured edge of absorption.", "Coordinates of k are in the reciprocal axes of the conventional cell.", "The remaining notes are on the crystal's structure and ground state.", "In a crystal of molecules, the gap in r²SCAN+rVV10 was typically 35 to 45% narrower than by G₀W₀ in our tests."], "values": {"refractive_index_at_long_wavelengths": 1.88, "electronic_permittivity": 3.53, "refractive_index_at_589_nm": 2.06, "refractive_index_at_589_nm_by_polarisation": {"along b": 1.57, "at 27° from a": 1.87, "at 18° from c": 2.59}, "birefringence_at_long_wavelengths": 0.682, "birefringence_at_589_nm": 1.024, "abbe_number": null, "onset_of_direct_absorption_at_1_per_μm_eV": 2.68, "onset_above_band_gap_eV": 0.04, "onset_of_direct_absorption_at_10_per_μm_eV": 2.79, "direct_absorption_at_589_nm_per_μm": 0, "efficiency_of_an_ideal_solar_cell_0.5_μm_thick_by_direct_absorption_percent": 8.8}, "structure": {"cell": {"a": 7.107, "b": 6.103, "c": 10.294, "beta": 99.34}, "sites": [["C", "2a", 0.0067, 0.0001, 0.0682], ["C", "2a", 0.0017, 0.5, 0.7923], ["C", "2a", 0.058, 0.5159, 0.5076], ["C", "2a", 0.0956, 0.5032, 0.3801], ["C", "2a", 0.1714, 0.481, 0.75], ["C", "2a", 0.2097, 0.9963, 0.0342], ["C", "2a", 0.2024, 0.4715, 0.615], ["C", "2a", 0.2764, 0.4428, 0.3565], ["C", "2a", 0.3842, 0.4126, 0.5898], ["C", "2a", 0.3901, 0.9841, 0.8632], ["C", "2a", 0.4201, 0.3972, 0.4616], ["H", "2a", -0.0144, 0.5377, 0.297], ["H", "2a", 0.0834, 0.0607, 0.4752], ["H", "2a", 0.1325, 0.0081, 0.2744], ["H", "2a", 0.2981, 0.4667, 0.8247], ["H", "2a", 0.301, 0.4314, 0.2555], ["H", "2a", 0.3592, 0.9915, 0.7563], ["H", "2a", 0.4794, 0.1216, 0.9023], ["H", "2a", 0.4607, 0.8304, 0.8955], ["H", "2a", 0.4389, 0.8506, 0.5556], ["H", "2a", 0.4966, 0.3815, 0.6723], ["O", "2a", 0.1309, 0.4998, 0.0206], ["O", "2a", 0.2066, 0.9955, 0.9054], ["O", "2a", 0.3533, 0.9928, 0.116]], "relaxed_in": "r²SCAN+rVV10", "starting_structure": "a measured one from the Crystallography Open Database"}, "ground_state": {"method": "r²SCAN+rVV10", "program": "dft", "energy_above_hull_meV_per_atom": 234, "magnetic_order": "none"}, "notes_on_the_results": {"notes": ["Every transition is moved up by 0.65 eV, which makes the least direct gap 2.68 eV, as in HSE06. The band gap in HSE06 is 2.65 eV, and without phonons nothing is absorbed between the two.", "The transition across r²SCAN+rVV10's least direct gap, at the zone-boundary point k = (0, 0, 0.5), is weak: its Kane energy 2|p|²/m is 0.41 eV, as a mean over polarisations. The first transition at that point whose mean Kane energy is 1 eV or more lies 1.17 eV higher.", "Some polarisation reaches 1 per μm at 2.68 eV, and each has done so by 2.90 eV. But they don't all reach it at once until 3.05 eV.", "Up to 10 eV, the mean ε₂, smoothed by 0.1 eV, has 5 peaks, of which the lowest in energy and the most prominent are 5.8 at 3.3 eV, 2.1 at 5.6 eV, 2.3 at 6.1 eV and 1.3 at 8.4 eV.", "The mean index rises by 0.2887 from 656 to 486 nm, for an Abbe number of 3.7, which doesn't count, since the crystal absorbs at or near those wavelengths.", "Sunlight (AM1.5G) offers 4.5 mA/cm² above the band gap of 2.65 eV, of which a film 500 nm thick on a mirror, with no reflection at its front, absorbs 4.1. With only the radiative loss of a perfect absorber with that gap, a film's efficiency would be 8.8%.", "The remaining notes are on the crystal's structure and ground state.", "Its volume ends 9% smaller and its cell's b ends 7% shorter than in the measured structure from which it began. The calculation leaves out thermal and zero-point expansion."]}, "run_times": {"this_property": ["HSE06 single point with band energies (48 atoms, 24 k-points, bands at 4 k-points): 47 s on 16 vCPUs (Intel Xeon).", "r²SCAN+rVV10 single point with independent-particle optics (48 atoms, 36 k-points, 18-point k-mesh for the optics, 183 bands, k·p interpolation between the k-points): 31 s on 16 vCPUs (Intel Xeon).", "r²SCAN+rVV10 single point with independent-particle optics (48 atoms, 36 k-points, 1 k-point for the optics, 62 empty bands): 24 s on 16 vCPUs (Intel Xeon).", "Together these used 27 vCPU-minutes."]}}